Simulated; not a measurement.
{"formula": "Ca2Ac3NpN6", "space_group": "P-1", "property": "effective masses", "method": {"name": "r²SCAN without spin–orbit coupling or phonons, as the bare bands' conductivity masses, averaged over each edge's carriers at 300 K", "program": "The DFT code and BoltzTraP2 26.3.1", "known_error": "Our tests don't cover masses that fail their checks, or that are from a gap under 0.1 eV."}, "notes": ["Carrier masses, by BoltzTraP2 on the DFT code's bands in r²SCAN without spin–orbit coupling, whose gap is 0.08 eV. They are averaged over the carriers in all of a band edge's valleys at 300 K, with one relaxation time. Below, k is in the reciprocal axes of the conventional cell. The figures in these notes are only a guide, and aren't given as values.", "In reality an actinide's 5f bands are much changed by spin–orbit coupling and by correlation, which are left out, so the figures for any edge that is made of them are only a rough guide.", "The remaining notes are on the crystal's structure and ground state.", "A partly filled 5f shell has several states in r²SCAN, and a calculation can end in one that is up to 0.1 eV per atom above the lowest, with another gap and another ranking of the magnetic orders. An order of the 5f electrons can distort a crystal far more here than it really does: in our tests it strained a cubic one by 3.5%.", "The ground state's moments on neptunium are the spins alone, without the orbital moments that spin–orbit coupling brings. The real moments on neptunium, and their order, may be quite different, or they may vanish.", "r²SCAN puts the filled 5f levels of neptunium too high and the empty ones too low, so the real gap may be much wider than r²SCAN's.", "r²SCAN can choose the wrong magnetic order, or give one to a crystal that really has none."], "caution": "Some of these results are doubtful; see the notes after them.", "values": {"electron_mass_mₑ": null, "hole_mass_mₑ": null}, "structure": {"cell": {"a": 6.323, "b": 6.427, "c": 6.446, "alpha": 70.62, "beta": 60.75, "gamma": 80.3}, "sites": [["Ca", "2i", 0.3292, 0.4978, 0.8437], ["Ac", "1a", 0, 0, 0], ["Ac", "2i", 0.3363, 0.9994, 0.3323], ["Np", "1g", 0, 0.5, 0.5], ["N", "2i", 0.0035, 0.2483, 0.2686], ["N", "2i", 0.2682, 0.305, 0.5704], ["N", "2i", 0.3183, 0.7452, 0.1099]], "relaxed_in": "r²SCAN", "starting_structure": "a calculated one from the Alexandria database"}, "ground_state": {"method": "r²SCAN", "program": "dft", "energy_above_hull_meV_per_atom": 80, "magnetic_order": "ferromagnetic", "kind_of_order_is_decided_in_this_method": false}, "notes_on_the_results": {"notes": ["Electrons, whose edge lies at the zone-boundary point k = (0, 0.5, 0.5): 0.13 mₑ at 19° from [110], 0.43 at 4° from the normal to the ab plane and 1.45 at 20° from [1−10], with a harmonic mean of 0.28. Their density-of-states mass, that of one band with both spins which would hold as many carriers as all their valleys do, is 0.24 mₑ. At the edge's own wavevector, the next band of its spin lies 1.04 eV higher. Among the states within 0.1 eV of the edge, that vertical distance falls to about 0.91 eV. The other spin's edge lies about 0.11 eV higher.", "Holes, whose edge lies at the zone-boundary point k = (0, 0.5, 0.5): 0.34 mₑ at 19° from b, 2.35 at 4° from the normal to the ab plane and 11.1 at 22° from [1−10], with a harmonic mean of 0.87. Their density-of-states mass, that of one band with both spins which would hold as many carriers as all their valleys do, is 1.09 mₑ. At the edge's own wavevector, the next band of its spin lies 0.48 eV lower. Among the states within 0.1 eV of the edge, that vertical distance falls to about 0.35 eV. The other spin's edge lies about 0.63 eV lower.", "With a gap under 0.1 eV the masses are unsure, since a slight error in the levels could close it, or change a light mass greatly.", "The remaining notes are on the crystal's structure and ground state.", "The crystal's relaxation began in space group C2/m with 12 atoms in the primitive cell, and didn't keep that symmetry.", "The magnetic order is undecided, since the lowest states are too close to rank with confidence."]}, "run_times": {"this_property": ["r²SCAN single point with band energies, 5 runs (12 atoms, 210 k-points, spin-polarised): from 49 s (bands at 148 k-points) to 68 s (bands at 320 k-points) on 16 vCPUs (AMD EPYC), summing to 4.9 min.", "BoltzTraP2, band interpolation and Boltzmann transport (12 atoms, 4 bands, 657 irreducible k-points): 11 s on 4 vCPUs (AMD EPYC).", "Together these used 79 vCPU-minutes."]}}